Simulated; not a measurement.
{"formula": "YSc2P3", "space_group": "Immm", "property": "Bader charges", "method": {"name": "r²SCAN, with Bader's analysis of the density", "program": "our DFT code", "known_error": "In our tests on over 100 crystals, our DFT code's and VASP's mean charges of an element differed by 0.01 e in the median, and by about 0.3 e at most, in perchlorates, where our DFT code's match a calculation with all the electrons."}, "notes": ["A Bader charge is not an oxidation state: in a salt it's usually smaller, and in an alloy it also counts how the atoms share the space.", "Our own script averages the atoms' charges, and gives any maximum of the density on a bond between two like atoms of a non-metal or metalloid to those atoms.", "Electrons between the atoms, as in an electride, count as an atom's unless the density has a maximum there."], "values": {"mean_charges_e": {"Y": 1.82, "Sc": 1.73, "P": -1.76}, "mean_basin_volumes_Å3": {"Y": 14.3, "Sc": 10.9, "P": 28.4}}, "structure": {"cell": {"a": 3.847, "b": 5.467, "c": 11.537}, "sites": [["Y", "2a", 0, 0, 0], ["Sc", "4i", 0, 0, 0.3344], ["P", "2d", 0.5, 0, 0.5], ["P", "4j", 0.5, 0, 0.1751]], "relaxed_in": "r²SCAN", "starting_structure": "a calculated one from the Alexandria database"}, "ground_state": {"method": "r²SCAN", "program": "our DFT code", "energy_above_hull_meV_per_atom": 31, "magnetic_order": "none"}, "run_times": {"this_property": ["Our DFT code, r²SCAN single point with Bader charges (6 atoms, 960 k-points): 11 s on 4 vCPUs (AMD EPYC)."]}}